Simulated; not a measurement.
{"material": "amorphous SiO₂/largely crystalline HfO₂ with an oxide layer of 75% V and 25% La", "family": "dipole layers between amorphous silica and largely crystalline hafnia", "design": {"dopant": "La", "codopant": "V", "share": 75}, "added_cations_1e14_per_cm2": {"La": 1.81, "V": 5.44}, "method": "Learned potentials made this structure. NEP89 quenched the two films, and PET-MAD relaxed them, and then, with every mass set to 25 u, melted the middle of the stack at 5000 K, held it at 3200 K for 4.5 ps, cooled it to 1400 K in 9 ps and then to 100 K, and relaxed it. r²SCAN at 500 eV (PAW, Γ point, dipole correction) then relaxed it for up to 12 steps, towards 0.12 eV/Å. Atoms tagged 0 stayed where the potentials put them, and those tagged 2 moved as one body. The undoped stacks' and crystalline oxides' values were calculated beforehand in the DFT code, with the same PAW files. A threshold shift is the vacuum step of a blank, which is the same stack with a layer of HfO₂, less this stack's.", "check_against_measurements": "This method missed its check: for six elements, differences between mean shifts were 0.32 V off, where 0.25 was allowed and predicting no change gives 0.44. That supports a large change's direction, and not its size. The other quantities are unchecked. No measured shift was compared for V.", "limits": "There is no silicon channel, gate metal or fixed charge, and the layer was put at the interface by hand. The potentials have no explicit long-range electrostatics. PET-MAD's energies favour large dipoles more than r²SCAN's do, so it probably exaggerates differences between layers. The slab's free faces can set its gap. The melt's height is fixed by an assumed volume for each oxide, which the added thickness mostly repeats.", "note": "This is one small glass. Its step scatters from glass to glass by 0.6 to 1.2 V, depending on the layer, so only the mean of many is a prediction. A state's shares are as the DFT code divides it among the atoms, and another division would give other shares.", "zero_of_the_shifts": "The blank only adds HfO₂ to HfO₂, which should shift nothing, yet its vacuum step lies 0.26 ± 0.05 V from that of the stack with no layer, for an unknown cause. So the zero of these shifts is unsure by about that much, and those from the blank were mostly more negative than the measured ones.", "threshold_shift_of_all_cells_V": {"mean": -0.343, "standard_error": 0.073, "cells": 127, "mean_from_the_stack_with_no_layer": -0.077}, "r2SCAN": {"vacuum_step_hafnia_less_silica_eV": -0.301, "slab_gap_eV": 1.851, "highest_filled_state_shares": {"O": 0.95, "Si": 0.0, "Hf": 0.05, "V": 0.0, "La": 0.0}, "lowest_empty_state_shares": {"O": 0.28, "Si": 0.01, "Hf": 0.01, "V": 0.7, "La": 0.0}, "threshold_shift_V": -1.524, "largest_force_left_eV_per_angstrom": 0.108, "dopants": {"La": {"effective_coordination_number": 6.07, "oxygen_bond_angstrom": 2.424, "share_of_its_oxygens_on_Si": 0.07, "share_of_its_oxygens_on_Hf": 0.79}, "V": {"effective_coordination_number": 3.93, "oxygen_bond_angstrom": 1.733, "share_of_its_oxygens_on_Si": 0.17, "share_of_its_oxygens_on_Hf": 0.62}}, "Si_O_Si_bridges": 46, "oxygens_on_one_Si": 4, "O_O_bonds": 0}, "structure_from_the_learned_potentials": {"cell_angstrom": [10.5, 10.5, 30.0], "elements": "O Si O O O O O O Si Si O O O Si O O O Si O O Si O O O Si Si O Si Si Si Si O O O O O O Si Si O Si O Si O O O O O Si Si O O O Si O O O Si O O Si O Si O O Si Si O O O O O Hf O O O Hf O O O O O O O O O Hf O Hf O O O O O O O Hf O O O O O Hf O Hf O O O Hf O Hf Hf Hf O O O Hf O Hf Hf O O O Hf Hf O Hf O Hf O O Hf O O O Hf O Hf Hf Hf O Hf O O V V V O O O O O O O O O O O V O O O La V La O O O O V", "tags": "11000011000111110101000110110001100010001001010111000100100101010110100021211122221122221212212211122111121222221212111121122122212211111212211111111111111111111111111111", "positions_angstrom": [[9.31, 3.957, 12.576], [0.79, 1.101, 9.393], [7.84, 9.416, 5.778], [8.157, 5.403, 7.567], [1.144, 0.239, 6.024], [3.814, 4.537, 5.765], [6.674, 8.682, 10.374], [6.906, 0.828, 9.747], [5.002, 1.686, 6.3], [2.759, 5.348, 6.728], [5.724, 2.92, 5.554], [4.664, 1.455, 12.407], [4.613, 10.223, 10.288], [4.458, 10.424, 11.909], [7.4, 5.265, 11.603], [5.825, 7.004, 12.332], [7.448, 3.324, 9.076], [8.983, 5.171, 11.528], [1.737, 1.59, 8.147], [2.95, 9.885, 12.414], [8.158, 5.497, 5.94], [0.932, 2.723, 5.826], [3.029, 6.828, 6.146], [9.311, 4.919, 9.956], [9.557, 8.205, 11.831], [9.995, 9.21, 8.83], [9.67, 8.573, 10.261], [1.41, 3.204, 11.473], [6.322, 9.556, 6.344], [4.019, 7.942, 6.762], [8.679, 4.283, 8.617], [5.382, 5.648, 10.062], [9.724, 6.585, 11.968], [1.177, 5.092, 6.626], [6.14, 9.698, 7.962], [0.122, 8.522, 5.782], [10.435, 4.398, 15.108], [4.744, 5.787, 8.624], [5.435, 4.437, 6.009], [9.903, 0.354, 8.88], [5.814, 5.526, 11.624], [5.652, 0.36, 5.684], [0.051, 3.935, 6.404], [5.199, 4.177, 12.359], [9.838, 3.474, 7.799], [5.231, 2.795, 10.199], [8.956, 8.503, 7.818], [1.489, 10.474, 10.375], [1.657, 9.346, 11.512], [6.293, 2.223, 9.164], [4.578, 7.365, 8.198], [5.369, 8.294, 5.93], [9.338, 4.465, 5.45], [6.564, 8.402, 11.988], [8.583, 6.984, 5.539], [2.973, 9.179, 6.671], [0.55, 2.36, 10.388], [1.333, 9.26, 6.628], [5.412, 1.902, 7.845], [2.978, 3.006, 11.284], [9.041, 8.372, 6.196], [5.61, 9.548, 12.635], [1.845, 1.586, 6.527], [8.116, 8.552, 12.492], [5.596, 4.886, 7.571], [4.536, 2.884, 11.625], [6.076, 9.94, 9.546], [3.397, 1.702, 6.117], [0.315, 9.096, 12.464], [3.217, 5.222, 8.31], [0.969, 8.95, 8.185], [6.674, 5.241, 5.31], [6.46, 7.84, 24.264], [0.683, 2.761, 17.256], [10.416, 6.102, 24.637], [4.991, 0.254, 15.661], [5.226, 0.858, 20.542], [9.423, 2.692, 21.085], [2.358, 9.598, 24.684], [5.162, 9.589, 24.633], [2.676, 4.342, 22.86], [10.457, 4.353, 22.674], [3.598, 9.678, 17.442], [6.331, 6.058, 20.586], [2.358, 6.092, 24.678], [7.932, 0.843, 22.873], [6.458, 0.841, 24.26], [7.604, 9.594, 24.69], [2.326, 2.58, 18.582], [10.463, 0.845, 22.677], [5.425, 2.493, 17.207], [10.408, 2.605, 24.628], [2.682, 0.843, 22.869], [6.217, 0.543, 18.497], [5.213, 7.835, 22.675], [7.935, 7.848, 22.879], [2.579, 9.697, 19.237], [9.207, 8.107, 19.04], [9.14, 0.89, 19.103], [5.206, 4.339, 22.667], [2.352, 2.597, 24.679], [8.113, 2.338, 17.182], [5.408, 4.176, 20.495], [6.553, 8.094, 18.825], [9.876, 1.147, 17.183], [10.465, 7.859, 22.684], [3.958, 9.487, 20.82], [7.929, 4.349, 22.867], [3.796, 6.092, 23.15], [7.599, 2.594, 24.679], [9.047, 6.098, 23.163], [1.208, 4.346, 24.257], [7.862, 9.7, 19.23], [5.211, 0.836, 22.672], [2.055, 5.646, 16.332], [5.161, 6.085, 24.629], [0.292, 4.807, 17.145], [1.342, 2.662, 20.375], [0.08, 7.984, 20.552], [10.236, 8.448, 17.155], [5.157, 2.593, 24.626], [1.596, 4.681, 18.75], [4.202, 2.6, 21.149], [1.214, 7.848, 24.267], [1.209, 0.846, 24.262], [1.142, 8.338, 18.591], [3.798, 9.593, 23.156], [7.604, 6.09, 24.688], [9.042, 2.598, 23.154], [6.484, 9.671, 20.778], [10.414, 9.606, 24.648], [3.793, 2.593, 23.149], [3.694, 1.057, 19.2], [1.195, 0.731, 18.753], [9.209, 9.631, 21.006], [0.058, 4.341, 20.513], [9.572, 4.438, 18.769], [6.454, 4.342, 24.255], [0.041, 0.966, 20.563], [9.051, 9.598, 23.168], [2.683, 7.845, 22.872], [5.401, 7.882, 20.444], [1.247, 9.662, 20.823], [3.64, 7.334, 19.1], [4.62, 0.737, 17.164], [6.776, 2.5, 18.201], [2.106, 6.803, 15.093], [1.101, 2.743, 13.016], [1.633, 6.241, 13.463], [9.651, 1.912, 14.862], [1.15, 4.794, 11.189], [8.729, 9.792, 17.203], [3.533, 5.922, 11.738], [0.964, 8.005, 15.456], [3.474, 7.709, 15.0], [1.435, 6.276, 20.538], [6.59, 4.2, 18.644], [1.924, 7.844, 10.95], [1.991, 6.239, 11.777], [9.678, 6.497, 16.96], [3.135, 1.632, 16.785], [9.391, 6.127, 20.969], [7.916, 6.107, 18.818], [2.922, 5.868, 19.639], [2.569, 10.005, 15.288], [6.516, 2.39, 20.16], [3.87, 4.311, 19.142], [0.586, 10.278, 16.342], [3.914, 5.872, 21.07], [10.155, 3.21, 13.976]]}, "structure_after_r2SCAN": {"cell_angstrom": [10.5, 10.5, 30.0], "elements": "O Si O O O O O O Si Si O O O Si O O O Si O O Si O O O Si Si O Si Si Si Si O O O O O O Si Si O Si O Si O O O O O Si Si O O O Si O O O Si O O Si O Si O O Si Si O O O O O Hf O O O Hf O O O O O O O O O Hf O Hf O O O O O O O Hf O O O O O Hf O Hf O O O Hf O Hf Hf Hf O O O Hf O Hf Hf O O O Hf Hf O Hf O Hf O O Hf O O O Hf O Hf Hf Hf O Hf O O V V V O O O O O O O O O O O V O O O La V La O O O O V", "tags": "11000011000111110101000110110001100010001001010111000100100101010110100021211122221122221212212211122111121222221212111121122122212211111212211111111111111111111111111111", "positions_angstrom": [[9.257, 4.052, 12.509], [0.774, 1.143, 9.397], [7.84, 9.416, 5.778], [8.157, 5.403, 7.567], [1.144, 0.239, 6.024], [3.814, 4.537, 5.765], [6.657, 8.702, 10.375], [6.906, 0.839, 9.746], [5.002, 1.686, 6.3], [2.759, 5.348, 6.728], [5.724, 2.92, 5.554], [4.632, 1.517, 12.391], [4.604, 10.261, 10.27], [4.454, 10.484, 11.888], [7.394, 5.438, 11.567], [5.777, 7.081, 12.343], [7.448, 3.324, 9.076], [8.966, 5.285, 11.484], [1.737, 1.59, 8.147], [2.948, 9.966, 12.389], [8.158, 5.497, 5.94], [0.932, 2.723, 5.826], [3.029, 6.828, 6.146], [9.306, 4.97, 9.93], [9.55, 8.271, 11.826], [9.995, 9.21, 8.83], [9.635, 8.589, 10.248], [1.417, 3.297, 11.465], [6.322, 9.556, 6.344], [4.019, 7.942, 6.762], [8.679, 4.283, 8.617], [5.396, 5.673, 10.049], [9.746, 6.658, 11.953], [1.177, 5.092, 6.626], [6.14, 9.698, 7.962], [0.122, 8.522, 5.782], [10.448, 4.862, 14.913], [4.744, 5.787, 8.624], [5.435, 4.437, 6.009], [9.903, 0.354, 8.88], [5.791, 5.607, 11.624], [5.652, 0.36, 5.684], [0.051, 3.935, 6.404], [5.233, 4.226, 12.341], [9.838, 3.474, 7.799], [5.228, 2.82, 10.187], [8.956, 8.503, 7.818], [1.498, 10.534, 10.36], [1.664, 9.409, 11.493], [6.289, 2.229, 9.165], [4.578, 7.365, 8.198], [5.369, 8.294, 5.93], [9.338, 4.465, 5.45], [6.554, 8.458, 11.994], [8.583, 6.984, 5.539], [2.973, 9.179, 6.671], [0.562, 2.422, 10.384], [1.333, 9.26, 6.628], [5.412, 1.902, 7.845], [2.983, 3.097, 11.258], [9.041, 8.372, 6.196], [5.621, 9.634, 12.615], [1.845, 1.586, 6.527], [8.107, 8.6, 12.492], [5.596, 4.886, 7.571], [4.538, 2.948, 11.611], [6.068, 9.956, 9.543], [3.397, 1.702, 6.117], [0.305, 9.178, 12.411], [3.217, 5.222, 8.31], [0.969, 8.95, 8.185], [6.674, 5.241, 5.31], [6.411, 8.562, 24.073], [0.647, 3.427, 17.104], [10.367, 6.823, 24.447], [4.978, 0.932, 15.511], [5.177, 1.576, 20.359], [9.37, 3.401, 20.892], [2.309, 10.32, 24.494], [5.114, 10.311, 24.443], [2.628, 5.064, 22.67], [10.408, 5.075, 22.483], [3.568, 10.363, 17.282], [6.285, 6.775, 20.383], [2.31, 6.814, 24.488], [7.884, 1.565, 22.682], [6.41, 1.562, 24.07], [7.556, 10.316, 24.5], [2.274, 3.284, 18.426], [10.415, 1.566, 22.486], [5.411, 3.186, 17.001], [10.36, 3.327, 24.437], [2.634, 1.564, 22.679], [6.167, 1.266, 18.324], [5.165, 8.556, 22.485], [7.886, 8.569, 22.689], [2.526, 10.387, 19.065], [9.162, 8.8, 18.833], [9.069, 1.587, 18.946], [5.157, 5.061, 22.477], [2.304, 3.318, 24.489], [8.109, 3.063, 17.06], [5.344, 4.899, 20.298], [6.495, 8.816, 18.644], [9.862, 1.772, 17.044], [10.416, 8.58, 22.494], [3.914, 10.208, 20.631], [7.88, 5.07, 22.677], [3.748, 6.813, 22.96], [7.551, 3.316, 24.488], [8.998, 6.819, 22.973], [1.16, 5.068, 24.067], [7.815, 10.394, 19.057], [5.163, 1.558, 22.482], [2.048, 6.233, 16.248], [5.113, 6.807, 24.439], [0.22, 5.442, 16.991], [1.28, 3.35, 20.196], [0.018, 8.688, 20.367], [10.205, 9.102, 16.963], [5.109, 3.314, 24.436], [1.489, 5.38, 18.622], [4.145, 3.324, 20.94], [1.166, 8.569, 24.077], [1.161, 1.568, 24.071], [1.097, 9.015, 18.407], [3.75, 10.315, 22.965], [7.556, 6.812, 24.498], [8.994, 3.32, 22.963], [6.439, 10.39, 20.601], [10.366, 10.327, 24.458], [3.744, 3.315, 22.959], [3.642, 1.762, 19.003], [1.134, 1.417, 18.571], [9.153, 10.321, 20.816], [-0.012, 5.043, 20.331], [9.488, 5.126, 18.583], [6.406, 5.063, 24.065], [-0.016, 1.668, 20.385], [9.002, 10.319, 22.977], [2.634, 8.567, 22.682], [5.351, 8.598, 20.268], [1.197, 10.361, 20.646], [3.584, 8.063, 18.92], [4.575, 1.488, 16.986], [6.749, 3.201, 18.042], [2.15, 7.362, 15.002], [1.104, 2.896, 13.024], [1.729, 6.641, 13.391], [9.565, 2.352, 14.87], [1.141, 4.891, 11.229], [8.706, 10.477, 17.023], [3.568, 5.962, 11.69], [1.005, 8.584, 15.285], [3.539, 8.23, 14.95], [1.406, 7.012, 20.37], [6.524, 4.902, 18.465], [1.964, 7.932, 10.888], [2.036, 6.349, 11.742], [9.649, 7.147, 16.735], [3.086, 2.331, 16.592], [9.35, 6.84, 20.763], [7.848, 6.823, 18.608], [2.861, 6.598, 19.457], [2.608, 10.575, 15.2], [6.471, 3.108, 19.985], [3.793, 5.055, 18.931], [0.587, 10.888, 16.186], [3.879, 6.597, 20.876], [10.178, 3.552, 13.932]]}, "run_times": ["melt and quench of 2 cells with the learned potential PET-MAD, 64 runs (170 atoms): 3,049 to 9,246 s each on 4 vCPUs (AMD EPYC).", "r²SCAN relaxation, 128 runs (170 atoms): 120 to 1,245 s each on 16 vCPUs (AMD EPYC, Intel Xeon).", "HSE06 single point, 4 runs (170 atoms): 857 to 1,393 s each on 16 vCPUs (AMD EPYC, Intel Xeon)."]}